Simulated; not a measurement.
{"formula": "LiCuHg2Br6", "space_group": "P1", "property": "Bader charges", "method": {"name": "r²SCAN+rVV10, with Bader's analysis of the density", "program": "our DFT code", "known_error": "In our tests on over 100 crystals, our DFT code's and VASP's mean charges of an element differed by 0.01 e in the median, and by about 0.3 e at most, in perchlorates, where our DFT code's match a calculation with all the electrons."}, "notes": ["Sites are numbered by element in the order of the structure's list, and are given only where an element's atoms differ by 0.05 e or more.", "A Bader charge is not an oxidation state: in a salt it's usually smaller, and in an alloy it also counts how the atoms share the space.", "Our own script averages the atoms' charges, and gives any maximum of the density on a bond between two like atoms of a non-metal or metalloid to those atoms.", "The values leave out spin–orbit coupling.", "The remaining notes are on the crystal's structure and ground state.", "r²SCAN binds monovalent Cu in halides too weakly against divalent Cu and the metal, by 0.3 to 0.5 eV for each Cu atom in our tests against measurement. So it makes the real CuCl, CuBr and CuI unstable, and halides with less Cu too stable.", "r²SCAN+rVV10 puts Cu's and Ag's filled d levels too high, so such a compound's gap is typically 1 to 2 eV too narrow, and can close."], "caution": "The crystal's structure or ground state is in some doubt; see the notes after the results.", "values": {"mean_charges_e": {"Li": 0.91, "Cu": 0.59, "Hg": 0.71, "Br": -0.49}, "charges_of_unlike_sites_e": {"Hg1": 0.75, "Hg2": 0.66, "Br1": -0.51, "Br2": -0.51, "Br3": -0.5, "Br4": -0.5, "Br5": -0.44, "Br6": -0.45}, "mean_basin_volumes_Å3": {"Li": 3.9, "Cu": 13.8, "Hg": 21.7, "Br": 33.6}}, "structure": {"cell": {"a": 6.648, "b": 6.981, "c": 6.943, "alpha": 60.73, "beta": 69.3, "gamma": 79.36}, "sites": [["Li", "1a", 0, 0, 0], ["Cu", "1a", 0.3285, 0.3445, 0.2201], ["Hg", "1a", 0.0365, 0.6832, 0.6425], ["Hg", "1a", 0.902, 0.3399, 0.3721], ["Br", "1a", 0.2585, 0.686, 0.9116], ["Br", "1a", 0.2599, 0.0186, 0.2187], ["Br", "1a", 0.2673, 0.3297, 0.5901], ["Br", "1a", 0.7388, 0.3351, 0.069], ["Br", "1a", 0.7529, 0.7015, 0.4118], ["Br", "1a", 0.7566, 0.9858, 0.7721]], "relaxed_in": "r²SCAN+rVV10", "starting_structure": "a calculated one from the Alexandria database"}, "ground_state": {"method": "r²SCAN+rVV10", "program": "our DFT code", "energy_above_hull_meV_per_atom": 20, "magnetic_order": "none"}, "notes_on_the_results": {"notes": ["The remaining notes are on the crystal's structure and ground state.", "The crystal's relaxation moved far from the starting structure."]}, "run_times": {"this_property": ["Our DFT code, r²SCAN+rVV10 single point with Bader charges (10 atoms, 180 k-points): 15 s on 16 vCPUs (AMD EPYC)."]}}